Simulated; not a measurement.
{"material": "amorphous SiO₂/largely crystalline HfO₂ with an oxide layer of Ra", "family": "dipole layers between amorphous silica and largely crystalline hafnia", "design": {"dopant": "Ra", "codopant": null, "share": 50}, "added_cations_1e14_per_cm2": {"Ra": 7.26}, "method": "Learned potentials made this structure. NEP89 quenched the two films, and PET-MAD relaxed them, and then, with every mass set to 25 u, melted the middle of the stack at 5000 K, held it at 3200 K for 4.5 ps, cooled it to 1400 K in 9 ps and then to 100 K, and relaxed it. r²SCAN at 500 eV (PAW, Γ point, dipole correction) then relaxed it for up to 12 steps, towards 0.12 eV/Å. Atoms tagged 0 stayed where the potentials put them, and those tagged 2 moved as one body. The undoped stacks' and crystalline oxides' values were calculated beforehand in the DFT code, with the same PAW files. A threshold shift is the vacuum step of a blank, which is the same stack with a layer of HfO₂, less this stack's.", "check_against_measurements": "This method missed its check: for six elements, differences between mean shifts were 0.32 V off, where 0.25 was allowed and predicting no change gives 0.44. That supports a large change's direction, and not its size. The other quantities are unchecked. No measured shift was compared for Ra.", "limits": "There is no silicon channel, gate metal or fixed charge, and the layer was put at the interface by hand. The potentials have no explicit long-range electrostatics. PET-MAD's energies favour large dipoles more than r²SCAN's do, so it probably exaggerates differences between layers. The slab's free faces can set its gap. The melt's height is fixed by an assumed volume for each oxide, which the added thickness mostly repeats.", "note": "This is one small glass. Its step scatters from glass to glass by 0.6 to 1.2 V, depending on the layer, so only the mean of many is a prediction. A state's shares are as the DFT code divides it among the atoms, and another division would give other shares.", "zero_of_the_shifts": "The blank only adds HfO₂ to HfO₂, which should shift nothing, yet its vacuum step lies 0.26 ± 0.05 V from that of the stack with no layer, for an unknown cause. So the zero of these shifts is unsure by about that much, and those from the blank were mostly more negative than the measured ones.", "threshold_shift_of_all_cells_V": {"mean": -1.057, "standard_error": 0.083, "cells": 127, "mean_from_the_stack_with_no_layer": -0.793}, "r2SCAN": {"vacuum_step_hafnia_less_silica_eV": -1.378, "slab_gap_eV": 3.192, "highest_filled_state_shares": {"O": 0.88, "Si": 0.0, "Hf": 0.0, "Ra": 0.11}, "lowest_empty_state_shares": {"O": 0.53, "Si": 0.04, "Hf": 0.08, "Ra": 0.35}, "threshold_shift_V": -0.214, "largest_force_left_eV_per_angstrom": 0.389, "dopants": {"Ra": {"effective_coordination_number": 5.51, "oxygen_bond_angstrom": 2.786, "share_of_its_oxygens_on_Si": 0.64, "share_of_its_oxygens_on_Hf": 0.39}}, "Si_O_Si_bridges": 42, "oxygens_on_one_Si": 12, "O_O_bonds": 0}, "structure_from_the_learned_potentials": {"cell_angstrom": [10.5, 10.5, 30.0], "elements": "O O O Si O Si O Si O O O Si Si O Si O Si O O Si O O O Si Si O O O Si Si O Si O Si O Si O Si O Si O O Si O Si O O O O Si O O O O O O O O O O Si O Si O Si O O O O O Si O O O O O Hf O Hf Hf Hf Hf O O O O Hf O O Hf O O Hf O O Hf O O Hf O O O Hf O O O O Hf O Hf Hf O O O Hf O Hf O Hf O Hf O O Hf O O O O O O O O O O Hf Hf O Hf O Hf O O Hf O O O Ra Ra Ra O Ra Ra O O O O O Ra Ra Ra", "tags": "0001011001011100000101101101110001101010100110110100101011000011010100011111211122112121222222122211211121212212221112121112222121121121221221121111111111111111", "positions_angstrom": [[5.747, 2.725, 7.635], [1.735, 3.892, 5.667], [0.318, 4.396, 7.813], [6.298, 2.973, 9.135], [6.294, 5.914, 7.495], [4.106, 5.911, 12.552], [3.875, 4.387, 12.081], [0.259, 4.372, 6.186], [9.318, 0.576, 5.405], [9.399, 2.442, 12.081], [5.131, 6.697, 5.4], [6.221, 7.574, 13.658], [0.954, 4.816, 9.275], [2.404, 4.206, 9.72], [8.843, 1.992, 6.065], [10.344, 5.91, 5.782], [7.461, 5.685, 8.597], [9.013, 8.357, 6.045], [1.593, 8.544, 7.769], [5.965, 7.452, 10.688], [6.5, 4.325, 5.444], [5.519, 8.793, 9.873], [7.576, 7.432, 14.487], [5.953, 2.95, 6.046], [1.444, 8.023, 9.309], [4.658, 6.64, 11.146], [3.918, 0.04, 8.632], [10.445, 4.431, 10.518], [10.303, 3.831, 12.084], [4.182, 8.957, 8.933], [9.634, 3.344, 5.575], [9.035, 6.769, 6.247], [1.346, 0.962, 8.437], [2.125, 1.923, 12.469], [2.865, 6.641, 13.207], [6.416, 5.857, 5.866], [0.535, 8.627, 10.453], [2.049, 9.017, 6.286], [5.006, 3.686, 9.891], [10.226, 0.905, 8.468], [7.122, 6.581, 9.94], [4.352, 7.884, 7.738], [3.193, 3.701, 6.395], [1.186, 6.42, 9.24], [0.348, 10.239, 17.178], [0.735, 9.336, 5.429], [2.972, 8.414, 9.876], [5.149, 8.676, 14.104], [9.304, 1.963, 7.634], [9.874, 0.913, 11.612], [8.743, 6.346, 7.82], [9.842, 10.011, 7.741], [1.29, 3.321, 12.596], [4.4, 3.028, 5.482], [6.671, 7.982, 12.06], [3.531, 5.275, 6.876], [8.954, 10.325, 12.334], [5.46, 6.062, 13.54], [7.236, 1.981, 5.73], [2.794, 10.474, 6.394], [9.833, 9.723, 6.141], [7.792, 6.409, 5.292], [3.597, 3.62, 10.652], [0.98, 0.802, 12.03], [3.943, 6.858, 6.502], [9.774, 0.921, 10.002], [7.516, 4.09, 8.914], [9.654, 4.944, 13.015], [2.828, 7.73, 5.689], [3.059, 2.506, 7.517], [2.815, 0.906, 7.747], [6.758, 1.725, 9.951], [2.134, 0.274, 20.726], [2.192, 5.51, 20.938], [0.656, 5.337, 18.905], [7.486, 8.007, 19.033], [0.443, 5.658, 24.278], [3.908, 8.019, 19.008], [9.327, 3.982, 19.084], [0.409, 1.445, 20.595], [2.194, 8.322, 23.173], [7.442, 5.659, 24.278], [9.228, 2.813, 20.987], [1.822, 9.489, 17.167], [7.444, 6.911, 22.694], [7.431, 3.027, 19.08], [9.192, 8.322, 23.176], [5.618, 2.818, 20.958], [7.441, 4.187, 22.89], [5.69, 3.071, 23.18], [0.442, 9.437, 22.89], [9.191, 4.511, 24.705], [7.444, 0.406, 24.284], [7.44, 1.66, 22.702], [5.648, 9.351, 17.175], [0.442, 0.406, 24.284], [5.697, 9.759, 24.706], [2.192, 4.509, 24.708], [2.198, 4.084, 19.502], [2.207, 2.788, 21.06], [7.445, 9.44, 22.887], [5.659, 8.036, 20.984], [7.417, 6.806, 20.634], [3.827, 2.753, 18.955], [5.687, 1.703, 24.657], [9.211, 0.29, 20.807], [2.191, 6.951, 24.646], [0.462, 6.653, 20.589], [5.692, 6.954, 24.648], [3.941, 5.658, 24.276], [5.517, 3.991, 19.003], [3.939, 4.185, 22.888], [9.19, 9.758, 24.708], [9.194, 1.701, 24.657], [2.25, 9.322, 19.302], [9.194, 8.035, 21.049], [5.731, 9.418, 19.169], [2.19, 1.699, 24.659], [9.131, 9.321, 19.395], [5.69, 4.513, 24.702], [3.968, 1.406, 20.573], [5.777, 4.531, 17.148], [0.533, 2.816, 19.056], [2.19, 3.068, 23.183], [0.442, 6.91, 22.693], [3.943, 6.911, 22.693], [2.195, 9.756, 24.703], [10.407, 0.796, 16.117], [9.195, 6.952, 24.65], [7.508, 0.098, 18.959], [2.251, 8.028, 20.992], [0.442, 1.658, 22.701], [3.736, 5.32, 18.928], [5.718, 0.321, 20.723], [9.19, 3.071, 23.182], [3.943, 6.685, 20.549], [3.939, 1.66, 22.701], [5.695, 8.322, 23.174], [9.041, 5.585, 20.305], [3.944, 0.406, 24.284], [3.947, 9.438, 22.89], [5.874, 5.573, 20.234], [7.429, 1.524, 20.545], [0.442, 4.186, 22.891], [3.163, 2.121, 11.171], [3.924, 0.053, 18.964], [6.381, 0.814, 12.155], [7.452, 3.896, 15.191], [9.378, 7.386, 11.962], [6.355, 1.596, 14.899], [4.661, 6.961, 16.623], [2.709, 9.117, 12.534], [2.958, 1.244, 13.65], [9.599, 9.109, 17.302], [0.355, 0.134, 18.838], [8.981, 4.606, 17.259], [0.474, 8.048, 19.174], [7.801, 10.095, 15.613], [10.4, 6.606, 16.679], [4.045, 0.973, 16.158]]}, "structure_after_r2SCAN": {"cell_angstrom": [10.5, 10.5, 30.0], "elements": "O O O Si O Si O Si O O O Si Si O Si O Si O O Si O O O Si Si O O O Si Si O Si O Si O Si O Si O Si O O Si O Si O O O O Si O O O O O O O O O O Si O Si O Si O O O O O Si O O O O O Hf O Hf Hf Hf Hf O O O O Hf O O Hf O O Hf O O Hf O O Hf O O O Hf O O O O Hf O Hf Hf O O O Hf O Hf O Hf O Hf O O Hf O O O O O O O O O O Hf Hf O Hf O Hf O O Hf O O O Ra Ra Ra O Ra Ra O O O O O Ra Ra Ra", "tags": "0001011001011100000101101101110001101010100110110100101011000011010100011111211122112121222222122211211121212212221112121112222121121121221221121111111111111111", "positions_angstrom": [[5.747, 2.725, 7.635], [1.735, 3.892, 5.667], [0.318, 4.396, 7.813], [6.264, 3.048, 9.137], [6.294, 5.914, 7.495], [4.233, 5.967, 12.51], [3.922, 4.485, 11.95], [0.259, 4.372, 6.186], [9.318, 0.576, 5.405], [9.614, 2.502, 12.138], [5.131, 6.697, 5.4], [6.416, 7.625, 13.426], [0.963, 4.911, 9.242], [2.494, 4.499, 9.567], [8.843, 1.992, 6.065], [10.344, 5.91, 5.782], [7.461, 5.685, 8.597], [9.013, 8.357, 6.045], [1.593, 8.544, 7.769], [5.958, 7.512, 10.596], [6.5, 4.325, 5.444], [5.544, 8.839, 9.771], [7.826, 7.451, 14.133], [5.953, 2.95, 6.046], [1.426, 8.108, 9.334], [4.629, 6.788, 11.122], [3.918, 0.04, 8.632], [10.581, 4.405, 10.526], [10.589, 3.83, 12.097], [4.149, 8.957, 8.93], [9.634, 3.344, 5.575], [9.035, 6.769, 6.247], [1.346, 0.962, 8.437], [2.356, 1.89, 12.128], [3.091, 6.542, 13.455], [6.416, 5.857, 5.866], [0.51, 8.787, 10.418], [2.049, 9.017, 6.286], [5.046, 3.991, 9.706], [10.226, 0.905, 8.468], [7.099, 6.574, 9.905], [4.352, 7.884, 7.738], [3.193, 3.701, 6.395], [0.973, 6.532, 9.274], [1.179, 9.331, 16.407], [0.735, 9.336, 5.429], [2.959, 8.412, 9.89], [5.302, 8.689, 13.84], [9.304, 1.963, 7.634], [9.974, 0.959, 11.585], [8.743, 6.346, 7.82], [9.842, 10.011, 7.741], [1.566, 3.271, 12.556], [4.4, 3.028, 5.482], [6.806, 8.065, 11.855], [3.531, 5.275, 6.876], [9.152, 10.352, 12.377], [5.708, 6.075, 13.313], [7.236, 1.981, 5.73], [2.794, 10.474, 6.394], [9.833, 9.723, 6.141], [7.792, 6.409, 5.292], [3.658, 3.825, 10.472], [1.124, 0.854, 11.771], [3.943, 6.858, 6.502], [9.728, 0.994, 9.983], [7.516, 4.09, 8.914], [10.089, 4.992, 13.078], [2.828, 7.73, 5.689], [3.059, 2.506, 7.517], [2.815, 0.906, 7.747], [6.634, 1.861, 10.061], [2.71, -0.321, 20.073], [2.751, 4.904, 20.249], [1.243, 4.751, 18.165], [8.077, 7.46, 18.343], [1.046, 5.047, 23.556], [4.573, 7.449, 18.417], [9.932, 3.417, 18.29], [1.034, 0.842, 19.84], [2.797, 7.712, 22.452], [8.044, 5.048, 23.556], [9.833, 2.209, 20.266], [2.568, 8.441, 16.546], [8.046, 6.3, 21.973], [8.012, 2.471, 18.353], [9.795, 7.711, 22.455], [6.222, 2.231, 20.272], [8.043, 3.576, 22.169], [6.292, 2.46, 22.459], [1.044, 8.827, 22.169], [9.793, 3.9, 23.984], [8.046, -0.204, 23.562], [8.043, 1.05, 21.981], [6.201, 8.87, 16.544], [1.045, -0.205, 23.563], [6.299, 9.149, 23.984], [2.795, 3.898, 23.986], [2.776, 3.514, 18.797], [2.812, 2.197, 20.339], [8.047, 8.829, 22.165], [6.287, 7.441, 20.329], [8.009, 6.231, 19.915], [4.44, 2.185, 18.228], [6.29, 1.092, 23.935], [9.891, -0.323, 20.001], [2.793, 6.34, 23.924], [1.013, 6.033, 19.853], [6.295, 6.343, 23.926], [4.544, 5.048, 23.555], [6.103, 3.469, 18.278], [4.541, 3.575, 22.166], [9.793, 9.147, 23.987], [9.796, 1.09, 23.935], [2.881, 8.69, 18.684], [9.768, 7.443, 20.339], [6.354, 8.838, 18.448], [2.792, 1.088, 23.937], [9.753, 8.693, 18.606], [6.292, 3.902, 23.981], [4.581, 0.842, 19.847], [6.298, 4.187, 16.535], [1.123, 2.215, 18.312], [2.793, 2.458, 22.461], [1.044, 6.3, 21.971], [4.545, 6.3, 21.971], [2.797, 9.146, 23.982], [11.683, -0.323, 15.068], [9.797, 6.341, 23.928], [8.17, -0.442, 18.201], [2.862, 7.41, 20.318], [1.044, 1.048, 21.979], [4.302, 4.752, 18.269], [6.357, -0.232, 19.978], [9.793, 2.46, 22.46], [4.559, 6.071, 19.866], [4.542, 1.049, 21.979], [6.298, 7.712, 22.452], [9.61, 4.997, 19.543], [4.547, -0.205, 23.562], [4.549, 8.828, 22.168], [6.459, 4.989, 19.582], [8.058, 0.958, 19.785], [1.045, 3.575, 22.169], [3.213, 2.291, 10.774], [4.488, -0.525, 18.322], [6.117, 0.496, 12.044], [7.693, 3.682, 14.474], [9.39, 7.324, 11.702], [6.656, 1.336, 14.469], [4.818, 6.53, 15.993], [2.321, 9.114, 12.87], [3.362, 1.111, 13.092], [10.279, 8.446, 16.533], [1.122, -0.476, 17.963], [9.591, 3.973, 16.488], [1.06, 7.491, 18.556], [8.382, 9.982, 15.181], [11.016, 5.872, 15.631], [4.532, 0.437, 15.659]]}, "run_times": ["melt and quench of 2 cells with the learned potential PET-MAD, 64 runs (160 atoms): 1,939 to 7,159 s each on 4 vCPUs (AMD EPYC, Intel Xeon).", "r²SCAN relaxation, 127 runs (160 atoms): 325 to 2,593 s each on 16 vCPUs (AMD EPYC, Intel Xeon).", "HSE06 single point, 4 runs (160 atoms): 514 to 801 s each on 16 vCPUs (AMD EPYC, Intel Xeon)."]}